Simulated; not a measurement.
{"formula": "SnGeO4", "space_group": "I4_1md", "property": "point defect", "of": {"defect": "Sb on Ge's site"}, "method": {"name": "DD-RSH-CAM supercell at one k-point, with the atoms held where r²SCAN left them after a search in PBEsol, and corrected for its size", "program": "VASP 6.6.1, with our DFT code for the band gap and the permittivities, and pydefect 0.10.1 for the correction", "known_error": "Seventeen donors' levels were 0.19 eV from measured ones on average, but the six deeper than 0.1 eV were 0.4 off and the worst 1.7."}, "notes": ["Charges from +1 to −1 were calculated, in a supercell of 96 atoms whose images lie 11.0 Å apart. There, at one mean-value k-point, away from Γ, VASP relaxed ten defect structures with PBEsol, and then, with r²SCAN, the best at each charge that the defect held. A relaxation stops, often at its first step in the second functional, once it is predicted to gain under 4 meV more in the first or 8 meV in the second, and that gain is counted. One that runs out of steps may have up to 50 meV left. The size correction (after Kumagai and Oba) uses a static permittivity of 10.1 to 17.8 by axis.", "Only the nearest neighbours are listed, so longer bonds may be left out.", "The remaining notes are on the crystal's structure and ground state.", "The gap of an oxide of Zn, Cd, In or tetravalent Sn in r²SCAN is often half the real one."], "caution": "Some of these results are doubtful; see the notes after them.", "values": {"host_band_gap_eV": 4.36, "stable_charges": [1, 0], "transition_levels": [{"charges": "+1/0", "above_valence_band_eV": 4.35, "below_conduction_band_eV": 0.01, "kind": "shallow donor"}]}, "structure": {"cell": {"a": 6.506, "c": 6.074}, "sites": [["Sn", "4a", 0, 0, 0], ["Ge", "4a", 0, 0, 0.497], ["O", "8b", 0, 0.1902, 0.2671], ["O", "8b", 0, 0.1944, 0.7327]], "relaxed_in": "r²SCAN", "starting_structure": "a calculated one from the Alexandria database"}, "ground_state": {"method": "r²SCAN", "program": "our DFT code", "energy_above_hull_meV_per_atom": 50, "magnetic_order": "none"}, "notes_on_the_results": {"notes": ["VASP then ran DD-RSH-CAM on two of the defect's structures and on the perfect cell, with the atoms held. Those are the states that were stable in r²SCAN or might become so, and the hybrid hasn't tested any other charge. The valence-band top is the perfect cell's highest level, moved by r²SCAN's step from its k-point to the true top, and the gap of 4.4 eV is DD-RSH-CAM's by our DFT code. These values leave out spin–orbit coupling, which hardly changes the ground state's gap. DD-RSH-CAM's share of exact exchange falls from 100% at short range to 24% at long range, which is the inverse of the crystal's electronic permittivity, and is half way between at 0.3 Å.", "As the Fermi level rises through the gap, the defect's charge goes from +1 to 0. (+1/0) is shallow: no deeper state of its electron was found, and a hydrogen-like model with a calculated band mass of 0.24 free-electron masses binds it by roughly 0.015 eV. No negative state was found to be stable in the gap.", "Counting from the valence-band top, the study from r²SCAN's energies, in HSE06's gap of 3.1 eV, has (+1/0) shallow, about 0.015 eV from the conduction-band bottom by a hydrogen-like model.", "At a charge of +1, it has 6 O at 1.95 to 2.02 Å, where Ge had 6 O at 1.87 to 1.99 Å.", "In DD-RSH-CAM some of the charge is in a band at a charge of 0, so that state is left out.", "At a charge of −1 the extra electrons spread widely from each of the search's usual starting structures that settled in PBEsol, whose conduction band lies too low. So four distorted starting structures were relaxed again at a k-point where that band lies 0.91 eV higher. None gave a settled structure with those electrons localised in the gap. A DX centre isn't ruled out.", "These further numbers aren't settled. A state at a charge of 0 isn't counted, since some of the charge is in a band. If it is counted, then by DD-RSH-CAM's own states, at +1 and 0, (+1/0) lies 0.48 eV inside the conduction band. The energy of so spread an electron depends on the cell. At its one k-point, the perfect crystal's lowest empty level lies 1.06 eV above the conduction-band bottom, and the electron gains up to 0.43 eV by exchange with itself.", "A shallow level's depth isn't the hybrid's own, since the model takes its mass and permittivity from the study in r²SCAN. In our tests on nine oxides of Zn, Cd or main-group metals, DD-RSH-CAM's gap was always wider than the measured one, by 0.7 eV on average. So this gap may be too wide, and levels may lie nearer one edge or both than is given."]}, "run_times": {"this_property": ["Our DFT code, r²SCAN DFPT permittivity and Born charges with their ground state (12 atoms, 5×5×5 k-mesh, further k-points of its own for the field's response): 17 s on 16 vCPUs (AMD EPYC).", "Our DFT code, RPA@r²SCAN dielectric matrix at one q-point with its ground state (12 atoms, 4 k-points, 1,154 empty bands, 150 eV screening cutoff): 28 s on 16 vCPUs (AMD EPYC).", "Our DFT code, DD-RSH-CAM single point (12 atoms, 4×4×4 k-mesh): 26 s on 16 vCPUs (AMD EPYC).", "Our DFT code, r²SCAN single point (12 atoms, 4×4×4 k-mesh): 8 s on 4 vCPUs (AMD EPYC).", "Our DFT code, HSE06 single point (12 atoms, 4×4×4 k-mesh): 16 s on 16 vCPUs (AMD EPYC).", "Our DFT code, r²SCAN single point with band energies (12 atoms, 192 k-points, bands at 4 k-points): 11 s on 4 vCPUs (AMD EPYC).", "Our DFT code, r²SCAN DFPT Γ-point phonons, permittivity and Born charges with their ground state (12 atoms, 5×5×5 k-mesh, further k-points of its own for the field's response): 35 s on 16 vCPUs (AMD EPYC).", "pydefect, finite-size charge corrections, 13 runs: 2 to 4 s each on 4 vCPUs (Intel Xeon), summing to 28 s.", "Its runs, timed or not, include those on the perfect crystal, and the semilocal search for the defect's structures."]}}